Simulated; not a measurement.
{"property": "segregation of a dopant, solute or vacancy to a planar fault", "host": "Cu", "host_structure": "fcc", "fault": "intrinsic stacking fault on (1 1 1)", "guest": "La on a site of Cu", "series": ["Guests on sites of Cu at the intrinsic stacking fault on (1 1 1) in fcc Cu"], "definition": "A segregation energy is that of the cell with the guest at a site, less that with it at the reference, 11.4 Å from the fault's middle. A negative one means that the fault binds the guest.", "method": "r²SCAN, with plane waves and PAW, in a fixed periodic cell of 132 sites, in which the faults lie 23 Å apart and the guest 8.8 Å from its images. The learned potential PET-MAD, which knows no charge, relaxed 15 starts, with the guest or its neighbours pushed off each site. r²SCAN relaxed every atom, from each ideal site, keeping each start's symmetry. The plane waves faded out smoothly about a cutoff of 450 eV, with Gaussian smearing of 0.2 eV, and energies are taken to zero width. It was relaxed on 4×4×1 k-points, and its energy is on 7×7×2. The DFT code's search for lower electronic states ran on each final structure, on the coarser mesh, and included magnetic ones. PBEsol and RPBE repeated the main sites as single points on r²SCAN's structures, at 360 and 360 eV. The structures were scaled by 0.997 for PBEsol and 1.027 for RPBE, which brings the pure host to that functional's own volume. There is no spin–orbit coupling, and no vibration or temperature. Neighbours are listed out to 3.08 Å, or to 1.22 times the nearest one's distance if that is more.", "known_errors": "No segregation energy has been checked directly. The changes that they imply in an intrinsic fault's energy missed their check against four measured alloys of Cu and Ag, with 5 to 10% of solute: all fell, as measured, but the median error was 75% (8 mJ/m²), and the three of Cu fell too far. Wider or longer cells, or denser k-meshes, moved the energies of ten substitutional solutes in nonmagnetic elemental metals by 0.005 eV (5%) on average, and at most by 0.02. Larger cells weren't tried in compounds. A search with three times the starts and no symmetry changed one of 13 cases drawn at random, none of them an interstitial, by over 0.01 eV. That was Ni in TiN, by 0.06, which can leave its site in several directions. A metal's expansion is an estimate, corrected by the finer mesh's stress and a guessed stiffness, and can differ by 0.05 Å from its relaxed structure's.", "segregation_energy_on_the_site_nearest_the_fault's_middle_eV": {"r2SCAN": -0.131, "PBEsol": -0.134, "RPBE": -0.109}, "agreement": "The methods agree on the sign. They span 0.025, or 20% of their mean size.", "sites": [{"height_ang": -1.04, "segregation_energy_eV": {"r2SCAN": -0.131, "PBEsol": -0.134, "RPBE": -0.109}, "r2SCAN": {"without_the_guest": {"stacking": "hexagonal", "neighbours_ang": "9 Cu at 2.529, 3 Cu at 2.535", "bader_charge_e": 0.0}, "neighbours_ang": "6 Cu at 2.687, 3 Cu at 2.739, 3 Cu at 2.761", "move_off_the_site_ang": 0.02, "bader_charge_e": 1.11, "segregation_on_the_coarser_mesh_eV": -0.092}}, {"height_ang": -3.1, "segregation_energy_eV": {"r2SCAN": -0.068, "PBEsol": -0.069, "RPBE": -0.051}, "r2SCAN": {"without_the_guest": {"stacking": "cubic", "neighbours_ang": "12 Cu at 2.528", "bader_charge_e": 0.0}, "neighbours_ang": "6 Cu at 2.685, 3 Cu at 2.733, 3 Cu at 2.755", "move_off_the_site_ang": 0.03, "bader_charge_e": 1.09, "segregation_on_the_coarser_mesh_eV": -0.064}}, {"height_ang": -5.17, "segregation_energy_eV": {"r2SCAN": -0.005}, "r2SCAN": {"without_the_guest": {"stacking": "cubic", "neighbours_ang": "12 Cu at 2.528", "bader_charge_e": 0.0}, "neighbours_ang": "6 Cu at 2.685, 6 Cu at 2.744", "move_off_the_site_ang": 0.0, "bader_charge_e": 1.09, "segregation_on_the_coarser_mesh_eV": 0.007}}, {"height_ang": -9.3, "segregation_energy_eV": {"r2SCAN": -0.005}, "r2SCAN": {"without_the_guest": {"stacking": "cubic", "neighbours_ang": "12 Cu at 2.528", "bader_charge_e": 0.0}, "neighbours_ang": "6 Cu at 2.686, 6 Cu at 2.744", "move_off_the_site_ang": 0.0, "bader_charge_e": 1.09, "segregation_on_the_coarser_mesh_eV": 0.0}}, {"height_ang": 11.36, "role": "the reference", "stands_at_eV": 0.0, "r2SCAN": {"without_the_guest": {"stacking": "cubic", "neighbours_ang": "12 Cu at 2.528", "bader_charge_e": 0.0}, "neighbours_ang": "6 Cu at 2.686, 6 Cu at 2.744", "move_off_the_site_ang": 0.0, "bader_charge_e": 1.09}}], "change_in_the_fault's_energy_for_each_percent_of_those_sites_mJ_per_m2": {"about": "It's an estimate for dilute guests spread at random, with no segregation. One part sums the energies on the 6 atomic planes of Cu nearest the fault, and is uncertain by about 0.9, from the reference alone. The other is from the fault's own stress, as each per cent changes the lattice by +0.654%, taken as alike along all axes.", "r2SCAN": -9.7, "its_parts": {"from_the_sites": -11.8, "from_the_lattice": 2.2}}, "relaxation_volume_at_the_reference_from_the_cell's_pressure_r2SCAN_ang3": 22.4, "clean_fault_r2SCAN": {"energy_mJ_per_m2": 50.4, "expansion_along_the_normal_ang": 0.01, "volume_for_each_site_ang3": 11.43}, "perfect_crystal_r2SCAN": {"space_group": "Fm-3m (225)", "unstrained_cell_to_which_the_indices_refer": {"a_ang": 3.576, "b_ang": 3.576, "c_ang": 3.576, "alpha": 90.0, "beta": 90.0, "gamma": 90.0}, "bulk_modulus_at_fixed_shape_and_sites_GPa": 162}, "structures_r2SCAN": {"about": "The atoms are those nearest the guest, in Å from it, with z along the fault's normal.", "cell_ang": [[7.585, -4.379, 0.0], [0.0, 8.759, 0.0], [0.0, 0.0, 22.719]], "at_a_height_of_-1.04_ang": ["La 0.000 0.000 0.000", "Cu 1.381 2.305 -0.023", "Cu 2.686 0.043 -0.023", "Cu -1.306 -2.348 -0.023", "Cu 1.306 -2.348 -0.023", "Cu -2.686 0.043 -0.023", "Cu -1.381 2.305 -0.023", "Cu 1.366 0.788 2.240", "Cu 0.000 -1.577 2.240", "Cu -1.366 0.788 2.240", "Cu 1.350 0.779 -2.279", "Cu 0.000 -1.559 -2.279", "Cu -1.350 0.779 -2.279", "Cu -2.492 -1.439 2.069", "Cu 2.492 -1.439 2.069", "Cu 0.000 2.877 2.069", "Cu -2.489 -1.437 -2.094", "Cu 2.489 -1.437 -2.094", "Cu 0.000 2.874 -2.094", "Cu 0.000 0.000 4.178", "Cu -3.755 -2.168 -0.019", "Cu 0.000 4.336 -0.019", "Cu 3.755 -2.168 -0.019", "Cu 1.264 -3.686 2.088", "Cu -2.560 2.938 2.088", "Cu 1.257 -3.688 -2.127", "Cu -2.566 2.932 -2.127", "Cu -1.269 -0.733 -4.233", "Cu 0.000 1.465 -4.233", "Cu 1.269 -0.733 -4.233"], "at_the_reference": ["La 0.000 0.000 0.000", "Cu 1.343 2.326 0.000", "Cu 2.686 0.000 0.000", "Cu -1.343 -2.326 0.000", "Cu 1.343 -2.326 0.000", "Cu -2.686 0.000 0.000", "Cu -1.343 2.326 0.000", "Cu 1.352 0.781 -2.257", "Cu -1.352 -0.781 2.257", "Cu 1.352 -0.781 2.257", "Cu 0.000 -1.561 -2.257", "Cu 0.000 1.561 2.257", "Cu -1.352 0.781 -2.257", "Cu 2.501 1.444 2.082", "Cu -2.501 -1.444 -2.082", "Cu 0.000 -2.888 2.082", "Cu 2.501 -1.444 -2.082", "Cu -2.501 1.444 2.082", "Cu 0.000 2.888 -2.082", "Cu 3.793 2.190 0.000", "Cu 0.000 4.379 0.000", "Cu 3.793 -2.190 0.000", "Cu 2.558 -2.933 2.102", "Cu 1.261 -3.682 -2.102", "Cu -1.261 3.682 2.102", "Cu -2.558 2.933 -2.102", "Cu 1.269 0.733 4.209", "Cu -1.269 -0.733 -4.209", "Cu 0.000 -1.465 4.209", "Cu 1.269 -0.733 -4.209"]}, "run_times": ["r²SCAN relaxation of the perfect crystal, in the DFT code (1 atoms): 12 s on 8 vCPUs (AMD EPYC).", "r²SCAN relaxation of a fault, with single points of it and of the perfect crystal, in the DFT code (11 atoms): 221 s on 16 vCPUs (AMD EPYC).", "a search of a guest's sites and forms on the learned potential PET-MAD (132 atoms): 40 s on 16 vCPUs (Intel Xeon).", "r²SCAN runs of the wide cell without a guest, in the DFT code, 2 runs (132 atoms): 42 to 160 s each on 16 vCPUs (AMD EPYC).", "r²SCAN relaxation and single point of a guest at one site, in the DFT code, 5 runs (132 atoms): 611 to 1,333 s each on 16 vCPUs (AMD EPYC).", "PBEsol search for the perfect crystal's volume, in the DFT code (1 atoms): 4 s on 8 vCPUs (AMD EPYC).", "PBEsol single points on r²SCAN's structures, in the DFT code, 3 runs (132 atoms): 275 to 864 s each on 16 vCPUs (AMD EPYC).", "RPBE search for the perfect crystal's volume, in the DFT code (1 atoms): 6 s on 8 vCPUs (AMD EPYC).", "RPBE single points on r²SCAN's structures, in the DFT code, 3 runs (132 atoms): 247 to 502 s each on 16 vCPUs (AMD EPYC)."]}